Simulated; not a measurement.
{"title": "Diffusion of Zn through TiAl₃, by Al vacancies", "series": ["Guests in TiAl₃, on the Al site", "Zn in intermetallic compounds, on a host atom's site"], "method": "Plane-wave PAW DFT in our DFT code, in a neutral periodic cell of the ideal crystal, of fixed size, at 0 K, with no zero-point energy or spin–orbit coupling. The learned potential PET-MAD-S 1.6 proposed starting structures, and gives none of the values. r²SCAN relaxed them with quicker settings: a 2×2×2 k-mesh, a smearing of 0.2 eV, coarser grids, larger cores for a host's late metals, and plane waves that fade out around 390 eV. r²SCAN's energies are single points at those structures, on a 6×6×5 mesh (interpolated from a coarser one) with that cutoff at 390 eV and a search for lower electronic and magnetic states, and are extrapolated from a smearing of 0.1 eV to none. PBEsol, RPBE and optB86b-vdW gave single points on the coarse mesh, with spin only where r²SCAN has moments and with those structures stretched to each one's own lattice, and take r²SCAN's correction for the mesh.", "search": "The potential found 20 forms and tried 63 paths between them. r²SCAN then made 15 relaxations, screened the saddles that could matter by single points, and made 7 climbing-image elastic bands, from bent starts. No saddle's vibrations were calculated. The search allows one vacancy, within 5.2 Å of the guest, and at most one host atom on a wrong site, so it leaves out clusters of vacancies. This is diffusion through the perfect lattice, while in a real film grain boundaries are often much faster.", "definitions": "The migration barrier is the highest saddle of the lowest path found on which the guest can travel without end, over the defect's lowest form. The pair has to travel as a whole, so the vacancy must also get round the guest, or leave it and come back. A binding energy is positive where the two attract. The activation energies are the highest saddle over the lone guest on its site, with and without the cost of making the vacancy, and hold at low temperature while few guests are paired. But where a vacancy costs less than the binding energy, most guests on these sites are paired in equilibrium, so the one with equilibrium vacancies counts from the pair, and equals the migration barrier. Clusters aren't allowed for. A guest that prefers another sort of site has to pay that difference too. A removed host atom goes to a reservoir at either of two limits. Each is where the host meets that pure element (hexagonal close-packed Ti; face-centred cubic Al) or, if that comes first, where the other element's vacancies cost nothing. Each method has its own limits, which are named as in r²SCAN. These are outer bounds, which ignore antisites, the host's other compounds and any that the guest would form. A relaxation volume is by how much the defect would swell the crystal at a fixed shape (which the bulk modulus also assumes), and directions are on the conventional cell's three axes.", "known_errors": "Against measurements, the main method's activation energies with equilibrium vacancies, taken at a pure element's chemical potential or midway between the two and not at these records' narrower limits, were 51% off on average (2.25 eV, and at worst 101% too high, for Mo in MoSi₂) for 10 cases in TiC, ZrC, NbC, NiAl, MoSi₂, TiSi₂, CoSi₂ and TiN, and 9 were too high. That misses our mark for the values. The other functionals erred alike. The cell's size and the search's limits explain a part. The rest, which wasn't tested, is probably that real samples are off stoichiometry, and diffuse by clusters of defects or along boundaries. So diffusion in a real film may be many decades faster. The barrier wasn't checked apart from the other terms. In tests, a final mesh 1.6 times as dense moved 9 barriers by 0.01 eV on average (0.4% of their size, and 0.03 eV at most), and 21 vacancies' formation energies by 0.03 eV on average (1.4% of their size, and 0.13 eV at most). Cells of twice the size moved 14 barriers by 0.09 eV on average (3.0% of their size, and 0.39 eV at most), and 12 vacancies' formation energies by 0.07 eV on average (2.3% of their size, and 0.29 eV at most). VASP in our DFT code's place moved 7 barriers by 0.01 eV on average (0.3% of their size, and 0.02 eV at most), and 4 vacancies' formation energies by 0.01 eV on average (0.3% of their size, and 0.02 eV at most). The search can miss a lower path or form. Of 53 routes that a test searched again, twice as hard and with other potentials, 4 ended with a saddle or a resting form over 0.1 eV lower, and 2 with one that much higher, by up to 23% of the barrier. Binding energies are less sure in proportion. The denser mesh moved 7 of them by 0.03 eV on average (9% of their size, and 0.06 eV at most), and the larger cells moved 10 by 0.04 eV (10%, and 0.14 eV at most).", "doubts": ["Some of these results are doubtful; see the notes after them."], "host": {"name": "TiAl₃", "structure": "TiAl₃ type", "space_group": "I4/mmm (139)", "r²SCAN lattice constants, Å": [3.825, 3.825, 8.56], "r²SCAN bulk modulus, GPa": 115, "supercell": "108 sites, at least 11.48 Å from their images", "formation energy, eV per atom": {"r²SCAN": -0.43, "PBEsol": -0.4, "RPBE": -0.39, "optB86b-vdW": -0.4}, "r²SCAN mean Bader charges, e": {"Ti": 0.9, "Al": -0.3}, "r²SCAN chemical potentials, in eV from the pure elements'": {"Ti-rich": {"Ti": 0.0, "Al": -0.58}, "Al-rich": {"Ti": -1.74, "Al": 0.0}}}, "values": {"migration barrier, eV": {"r²SCAN": 1.13, "PBEsol": 1.0, "RPBE": 0.92, "optB86b-vdW": 0.94}, "vacancy's formation energy, eV": {"against pure Al": {"r²SCAN": 2.54, "PBEsol": 2.55, "RPBE": 2.28, "optB86b-vdW": 2.44}, "Ti-rich": {"r²SCAN": 1.97, "PBEsol": 2.02, "RPBE": 1.76, "optB86b-vdW": 1.9}, "Al-rich": {"r²SCAN": 2.54, "PBEsol": 2.55, "RPBE": 2.28, "optB86b-vdW": 2.44}}, "activation energy with equilibrium vacancies, eV": {"Ti-rich": {"r²SCAN": 2.94, "PBEsol": 2.84, "RPBE": 2.57, "optB86b-vdW": 2.65}, "Al-rich": {"r²SCAN": 3.51, "PBEsol": 3.38, "RPBE": 3.08, "optB86b-vdW": 3.18}}, "binding energy of the lowest pair, eV": {"r²SCAN": 0.16, "PBEsol": 0.18, "RPBE": 0.12, "optB86b-vdW": 0.2}, "activation energy at a fixed concentration of vacancies, eV": {"r²SCAN": 0.97, "PBEsol": 0.82, "RPBE": 0.81, "optB86b-vdW": 0.75}, "the path's highest hop that moves the guest": {"in which": "the guest moves 2.73 Å", "its top over the lowest pair, eV": {"r²SCAN": 1.1, "PBEsol": 1.0, "RPBE": 0.89, "optB86b-vdW": 0.94}}, "directions": "That barrier is for travel within the (0 0 1) plane or any equivalent. A vacancy that goes further than 5.2 Å from the guest wasn't tried, and might open more directions at that barrier.", "migration barrier in all three dimensions (an upper bound), eV": {"r²SCAN": 1.56, "PBEsol": 1.44, "RPBE": 1.29, "optB86b-vdW": 1.35}, "agreement": "r²SCAN, PBEsol, RPBE and optB86b-vdW put the migration barrier from 0.92 to 1.13 eV, a spread of 19% of r²SCAN's value."}, "rates": {"about": "Each is log₁₀ of a rate in s⁻¹, as ν exp(−E/kT) with that functional's energy. ν is 4.3 THz, the frequency in a sine-shaped well of the limiting hop's r²SCAN height, length and mass. That leaves out the entropy and the number of equivalent hops, which can add two or more decades, and an error of 0.1 eV is 0.75 decades at 400 °C.", "one pair's passages over the highest saddle": {"100 °C": {"r²SCAN": -2.6, "PBEsol": -0.9, "RPBE": 0.2, "optB86b-vdW": -0.1}, "400 °C": {"r²SCAN": 4.2, "PBEsol": 5.1, "RPBE": 5.7, "optB86b-vdW": 5.6}, "800 °C": {"r²SCAN": 7.3, "PBEsol": 7.9, "RPBE": 8.3, "optB86b-vdW": 8.2}}}, "the lowest form, in r²SCAN": {"form": "The guest is on a site of Al, 0.03 Å from its centre. Empty or shared site: Ti (2.9 Å from the guest). An atom of Ti (2.8 Å from the guest) stands on a site of Al.", "guest's nearest atoms' distances, Å": {"Al": [2.66, 2.66, 2.73, 2.73, 2.75, 2.8, 2.83], "Ti": [2.81, 2.84, 2.85, 2.92]}, "guest's Bader charge, e": -1.05, "guest's Bader volume, Å³": 19.8, "guest's moment, μB": 0.0, "relaxation volume, Å³": -3.5, "atoms around the guest (x y z from it, Å)": "Al 1.87 -1.89 0.03; Al 1.87 1.89 0.07; Al -0.16 -1.72 2.11; Al -1.93 -1.94 -0.02; Al -1.94 1.94 -0.01; Al 1.88 0.01 -2.08; Ti -0.16 1.78 2.17; Al -1.92 0.00 -2.08; Ti -0.03 1.93 -2.08; Ti -0.02 -1.91 -2.11; Ti 1.95 -0.02 2.18"}, "the highest saddle, in r²SCAN": {"on a hop in which": "an atom of Al moves 2.68 Å", "that atom's nearest atoms' distances, Å": {"Ti": [2.62, 2.63], "Al": [2.63, 2.64, 2.91, 2.94, 2.94], "Zn": [2.95]}, "guest's nearest atoms' distances, Å": {"Al": [2.64, 2.69, 2.73, 2.76, 2.84, 2.88, 2.94, 2.95], "Ti": [2.86, 2.89, 2.91, 2.91]}, "guest's Bader charge, e": -0.84, "guest's Bader volume, Å³": 18.6, "guest's moment, μB": 0.0, "relaxation volume, Å³": -1.9, "atoms around the guest (x y z from it, Å)": "Al 1.89 -1.84 -0.01; Al -1.94 1.86 -0.02; Al -1.95 -1.91 -0.01; Al -0.04 1.86 2.04; Al -0.06 -1.93 2.08; Ti -0.04 1.89 -2.15; Al -1.95 -0.02 -2.12; Ti 1.84 -0.06 2.22; Ti -0.05 -1.94 -2.16; Ti -1.98 -0.03 2.13; Al 1.86 -0.03 -2.28; Al 2.80 0.93 -0.01"}, "path": {"about": "Energies here are r²SCAN's with the quicker settings, over form A, which is the lowest with the final ones. These hops can be repeated without end, and each round advances the guest by 1.91 Å along [0 1 0] on average.", "forms": {"A": {"energy, eV": 0.0, "form": "The guest is on a site of Al, 0.03 Å from its centre. Empty or shared site: Ti (2.9 Å from the guest). An atom of Ti (2.8 Å from the guest) stands on a site of Al."}, "B": {"energy, eV": 0.39, "form": "The guest is on a site of Al, 0.01 Å from its centre. Empty site: Al (2.7 Å from the guest)."}, "C": {"energy, eV": 0.46, "form": "The guest is on a site of Al, 0.02 Å from its centre. Empty site: Al (3.8 Å from the guest)."}}, "hops": [{"from": "B", "to": "C", "in which": "an atom of Al moves 2.68 Å", "top, eV": 1.13}, {"from": "C", "to": "B", "in which": "an atom of Al moves 2.68 Å", "top, eV": 1.13}, {"from": "B", "to": "B", "in which": "the guest moves 2.73 Å", "top, eV": 1.1}]}, "notes_on_the_results": {"doubts": ["A host atom's hop limits the path, and atoms can take wrong sites well under its top. Cycles with two host atoms on wrong sites weren't tried, so the barrier is an upper bound.", "The host's atoms are arranged otherwise in the lowest pair than round the lone vacancy. The other methods take r²SCAN's choice for each, which may itself make their binding energies differ."]}, "run_times": ["r²SCAN relaxation of the perfect supercell, in our DFT code (108 atoms): 36 s on 16 vCPUs (AMD EPYC).", "r²SCAN single points at the full cutoff, on the fine mesh with a search for lower electronic states, and on the coarse mesh, in our DFT code, 10 runs (107 to 108 atoms): 360 to 811 s each on 16 vCPUs (AMD EPYC).", "single points in PBEsol, RPBE, optB86b-vdW, in our DFT code, 4 runs (107 to 108 atoms): 55 to 1,004 s each on 8 vCPUs (AMD EPYC).", "relaxations of a reference crystal or molecule in each functional, in our DFT code, 8 runs (2 to 4 atoms): 5 to 43 s each on 8 vCPUs (AMD EPYC).", "a search for forms and paths with the learned potential PET-MAD-S 1.6, which only proposes structures (107 atoms): 484 s on 8 vCPUs (AMD EPYC).", "a stretch of the search for the lowest path, which is many r²SCAN relaxations and elastic bands, in our DFT code (107 atoms): 1,060 s on 16 vCPUs (AMD EPYC).", "a search for single sites' forms with the learned potential PET-MAD-S 1.6, which only proposes structures, 2 runs (107 to 108 atoms): 217 to 367 s each on 4 vCPUs (AMD EPYC, Intel Xeon).", "r²SCAN relaxations of one site, in our DFT code, 2 runs (107 to 108 atoms): 87 to 139 s each on 8 vCPUs (AMD EPYC)."]}